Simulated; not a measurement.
{"material": "A monolayer of NbOI₂, of NbOI₂'s type, at −2% strain along y (with x held)", "series": ["A monolayer of NbOI₂: the strain along y (with x held) changes"], "method": "Plane-wave PAW DFT in VASP, with static nuclei and a dipole correction, for a free-standing layer. It's relaxed in r²SCAN+rVV10 at 700 eV and 8×4 k-points, and everything is relaxed again in each of r²SCAN, PBEsol and LDA. The strain is from each method's own relaxed lattice (positive is tensile), and is held. No larger cell was tried, so an antipolar or other form could lie lower. HSE06 gives single points on the r²SCAN+rVV10 structures, at 450 eV and 6×4 k-points. Levels are generalised Kohn–Sham ones, on the mesh and the lines of symmetry, or for HSE06 on its mesh and at the main method's edges and valleys. Spin–orbit coupling is left out unless it's named, and starts with spin were tried in r²SCAN+rVV10. The layer's type of structure is assumed, and it may never have been made in that form. The polar form is tested by shaking it and relaxing it again without symmetry, in one cell. A reversal is the same in every cell, on the polar form's lattice. Its path is a climbing-image elastic band without symmetry, by way of the lowest of several forms that lie midway between the polarities. Any other of those that lies under that band's top gets a band too, and the lowest top, to within 1%, is the barrier. It's tested for a lower way beside it, by its curvatures or, if it's a midway form, by a shake. HSE06's barrier is only the highest of its energies at the summits and wells of r²SCAN+rVV10's path, and not its own saddle's. Real layers switch by nuclei and moving walls, so the barrier gives no coercive field or Curie temperature. The FFT grids are set by hand, so that compared runs share them, and VASP warns wherever one is under its accurate size.", "definitions": "The layer has metal–oxygen chains along x, which halogens bridge along y, in a rectangular cell of 8 atoms. Its polar shift is the metals' along x, from midway between their oxygens. The pairing is the difference between the long and short metal–metal distances along y. The polarisation is the dipole per area, from Berry phases on the straight way from no shift, and the effective charge is a metal's share of that dipole over the shift. The barrier is the top of the path over the polar form, with that form's lattice held.", "known_errors": ["Against measurements, r²SCAN+rVV10's mean absolute error, as a share of their mean, is 0.4% for lattice constants (16 values; 8% in changes between like cases, with 15 of 16 the right way; mark met); 21% for polar displacements in the types of NbOI₂ and CuInP₂S₆ (8 values, mostly too low; 33% in changes between like cases, with 5 of 5 the right way; mark missed); 5% for the metals' pairing in NbOI₂'s type (3 values, mostly too high; 16% in changes between like cases, with 3 of 3 the right way; mark met); and it's right on whether one cell is polar, antipolar or centred for 17 of 17 compounds (mark met). The marks are our own, and were set beforehand. Nearly all those measurements are of bulk crystals, and some at room temperature. They don't include the lattices of SnS, SnSe, GeS or GeSe, on which the methods differ far more.", "Polarisations and barriers weren't checked against measurements. In an early sample of these monolayers, r²SCAN+rVV10's barriers differ from the RPA's by 4.6% (4 cases, mostly above, and 8% at worst). A barrier depends steeply on the lattice. Repeats with other shakes and four times the search found no lower form, and moved the relaxed barriers by up to 0.2 meV a cell in SnS, GeSe and In₂Se₃, and 2.5 meV (0.9%) in CuInP₂S₆.", "In an early sample, Quantum ESPRESSO differs from VASP by 0.1% (2 cases, mostly below, and 0.8% at worst) in the polarisation, and 3.0% (2 cases, and 47% at worst) in the barrier. Each such percentage is the sum of the differences' sizes over the sum of the values'. A later case can differ by more than the sample's worst.", "Band edges and gaps weren't checked against measurements. These methods' gaps, HSE06's included, are usually under a free layer's quasiparticle gap."], "verdict": {"r²SCAN+rVV10": "The polar form is a local minimum.", "r²SCAN": "The polar form is a local minimum.", "PBEsol": "The polar form is a local minimum.", "LDA": "It has no polar well of 0.1 meV a cell or more.", "methods_agree_on_whether_it_has_a_stable_polar_form": "no"}, "form_relaxed_from_a_polar_start": {"r²SCAN+rVV10": {"lattice_A": [3.894, 7.361], "thickness_A": 4.63, "polar_shift_A": 0.108, "pairing_A": 1.23}, "r²SCAN": {"lattice_A": [3.916, 7.399], "thickness_A": 4.62, "polar_shift_A": 0.134, "pairing_A": 1.239}, "PBEsol": {"lattice_A": [3.86, 7.317], "thickness_A": 4.59, "polar_shift_A": 0.044, "pairing_A": 1.201}, "LDA": {"lattice_A": [3.834, 7.254], "thickness_A": 4.57, "polar_shift_A": 0.0, "pairing_A": 1.186}, "r²SCAN+rVV10_bonds_A": ["Nb: 1 O at 1.84, 1 O at 2.06, 2 I at 2.78, 2 I at 2.88"], "tension_along_x_and_y_N_per_m": {"r²SCAN+rVV10": [-0.06, -1.55], "r²SCAN": [-0.09, -1.51], "PBEsol": [-0.11, -1.43], "LDA": [-0.05, -1.48]}, "polarisation_pC_per_m": {"r²SCAN+rVV10": 116.0, "r²SCAN": 139.0, "PBEsol": 52.0, "HSE06": 113.0}, "effective_charge_e": {"r²SCAN+rVV10": 9.6, "r²SCAN": 9.4, "PBEsol": 10.4, "HSE06": 9.4}, "gap_eV": {"r²SCAN+rVV10": 1.169, "r²SCAN": 1.208, "PBEsol": 0.733, "PBEsol with spin–orbit coupling": 0.654, "LDA": 0.671, "HSE06": 1.767}, "valence_and_conduction_edges_against_the_vacuum_above_eV": {"r²SCAN+rVV10": [-5.566, -4.396], "r²SCAN": [-5.551, -4.343], "PBEsol": [-5.264, -4.532], "PBEsol with spin–orbit coupling": [-5.165, -4.511], "LDA": [-5.432, -4.762], "HSE06": [-5.922, -4.156]}, "their_places": {"r²SCAN+rVV10": ["X", "Y"], "PBEsol with spin–orbit coupling": ["Γ", "Γ"], "HSE06": ["Γ", "Y"]}}, "other_forms'_energies_on_that_lattice_meV_per_cell": {"with no polar shift": {"r²SCAN+rVV10": 22.11, "r²SCAN": 47.44, "PBEsol": 0.62, "LDA": 0.0, "HSE06": 58.5}, "with the cell's two metals shifted opposite ways": {"r²SCAN+rVV10": 3.69, "r²SCAN": 5.57, "PBEsol": 0.37, "LDA": "relaxes to no shift"}}, "reversal_with_the_lattice_held": {"barrier_meV_per_cell": {"r²SCAN+rVV10": 11.86, "r²SCAN": 24.78, "PBEsol": 0.43, "HSE06": 30.35}, "methods_agree_that_the_top_is_above_the_polar_form": "yes", "route": {"r²SCAN+rVV10": "By the form with the cell's two metals shifted opposite ways, with a top on each side of that.", "r²SCAN": "By the form with the cell's two metals shifted opposite ways, with a top on each side of that.", "PBEsol": "By the form with the cell's two metals shifted opposite ways, which is its top to within 0.5 meV."}, "r²SCAN+rVV10_path": {"note": "The second half is the first one's image.", "distance_over_all_atoms_A": [0.0, 0.04, 0.07, 0.12, 0.18, 0.23], "energy_meV_per_cell": [0.0, 1.9, 6.8, 11.9, 6.5, 3.7], "polar_shift_A": [0.11, 0.1, 0.08, 0.05, 0.01, 0.0], "bonds_at_the_top_A": ["Nb: 1 O at 1.84, 1 O at 2.05, 2 I at 2.78, 2 I at 2.88", "Nb: 1 O at 1.94, 1 O at 1.95, 2 I at 2.78, 2 I at 2.88"], "largest_force_left_at_the_top_eV_per_A": 0.006}}, "r²SCAN+rVV10_structure_relaxed_from_a_polar_start": {"cell_A": [[3.8938, 0.0, 0.0], [0.0, 7.361, 0.0], [0.0, 0.0, 19.0]], "fractional_positions": {"Nb": "0.0367 0.7918 0.5000; 0.0367 0.2082 0.5000", "O": "0.5089 0.7872 0.5000; 0.5089 0.2128 0.5000", "I": "0.0058 0.0000 0.6218; 0.0058 0.0000 0.3782; 0.9995 0.5000 0.6005; 0.9995 0.5000 0.3995"}}, "run_times": ["r²SCAN+rVV10 relaxation in VASP, 5 runs (8 atoms): 217 to 1,847 s each on 32 vCPUs (AMD EPYC, Intel Xeon).", "r²SCAN+rVV10 relaxation in VASP, 4 runs (8 atoms): 365 to 923 s each on 16 vCPUs (AMD EPYC, Intel Xeon).", "r²SCAN+rVV10 single point and bands in VASP (8 atoms): 305 s on 32 vCPUs (AMD EPYC).", "r²SCAN+rVV10 elastic band in VASP, 3 runs (8 atoms): 1,945 to 3,548 s each on 32 vCPUs (AMD EPYC).", "r²SCAN+rVV10 Berry phases in VASP (8 atoms): 1,626 s on 32 vCPUs (AMD EPYC).", "r²SCAN relaxation in VASP, 3 runs (8 atoms): 522 to 1,645 s each on 16 vCPUs (AMD EPYC).", "r²SCAN single point and bands in VASP (8 atoms): 388 s on 32 vCPUs (Intel Xeon).", "r²SCAN relaxation in VASP, 3 runs (8 atoms): 616 to 961 s each on 32 vCPUs (AMD EPYC, Intel Xeon).", "r²SCAN elastic band in VASP, 2 runs (8 atoms): 2,062 to 2,680 s each on 32 vCPUs (AMD EPYC).", "r²SCAN Berry phases in VASP (8 atoms): 749 s on 32 vCPUs (AMD EPYC).", "PBEsol relaxation in VASP, 4 runs (8 atoms): 375 to 1,890 s each on 8 vCPUs (AMD EPYC).", "PBEsol single point and bands in VASP (8 atoms): 359 s on 16 vCPUs (AMD EPYC).", "PBEsol single point and bands with spin–orbit coupling in VASP (8 atoms): 1,369 s on 32 vCPUs (AMD EPYC).", "PBEsol relaxation in VASP, 3 runs (8 atoms): 738 to 1,662 s each on 16 vCPUs (AMD EPYC).", "PBEsol elastic band in VASP, 4 runs (8 atoms): 1,867 to 2,722 s each on 32 vCPUs (AMD EPYC, Intel Xeon).", "PBEsol Berry phases in VASP (8 atoms): 1,108 s on 16 vCPUs (AMD EPYC).", "LDA relaxation in VASP, 4 runs (8 atoms): 260 to 2,030 s each on 8 vCPUs (AMD EPYC).", "LDA single point and bands in VASP (8 atoms): 366 s on 16 vCPUs (Intel Xeon).", "LDA relaxation in VASP, 2 runs (8 atoms): 579 to 976 s each on 16 vCPUs (AMD EPYC).", "HSE06 single point in VASP, 4 runs (8 atoms): 908 to 6,249 s each on 32 vCPUs (AMD EPYC).", "r²SCAN+rVV10 single points with spin in VASP (8 atoms): 754 s on 32 vCPUs (AMD EPYC).", "r²SCAN+rVV10 single points with spin in VASP (8 atoms): 1,431 s on 16 vCPUs (AMD EPYC).", "HSE06 Berry phases in VASP (8 atoms): 2,841 s on 16 vCPUs (AMD EPYC)."]}